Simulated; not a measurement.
{"formula": "TaVRh", "space_group": "P4mm", "property": "optical response and colour of a metal", "method": {"name": "r²SCAN", "program": "dft", "known_error": "In our tests on 21 metals, its reflectance near 633 nm missed the measured one by 4 percentage points in the median, but by 19 to 28 in copper, TiN and AuAl₂, and in an earlier test by 38 in VN."}, "notes": ["The spectrum is that of independent particles, without local fields or spin–orbit coupling. The free electrons' damping isn't calculated, but taken as 0.1 eV. The transitions between bands are smeared by 0.1 eV, and their lifetimes, which would smooth peaks and dips, are left out.", "A reflectance is a flat surface's at normal incidence, and the colour is that of its mirror reflection in daylight. They and ε are means over polarisations. The film is free-standing and has that mean ε, and the sunlight is AM1.5G. The sphere is far smaller than the wavelength, and a value for a range is a mean over photon energy. The dip is the lowest clear local minimum from 390 to 750 nm, and its place is only rough.", "The lowest plasmon is taken as the first energy at which ε₁ rises through zero with an ε₂ under 2, or under 5 if that zero is sharp. The strongest peak of energy loss can lie far higher. Over 8 eV ε₁ often grazes zero, so the plasmon can be many eV wide, and another zero could have counted. Its energy hasn't been tested against measurement."], "values": {"unscreened_plasma_energy_of_free_electrons_eV": 4.24, "least_unscreened_plasma_energy_over_polarisations_eV": 2.08, "polarisation_of_plasmon_and_onset": "across c", "lowest_plasmon_eV": 10.29, "interband_onset_eV": null, "reflectance_percent": {"450 nm": 56, "550 nm": 59, "633 nm": 62, "650 nm": 62}, "permittivity_at_633_nm": {"ε1": -2.8, "ε2": 31}, "dip_in_reflectance": {"wavelength_nm": 480, "reflectance_percent": 54}, "interband_ε2": {"0.5 eV": 72, "0.75 eV": 46, "1 eV": 52, "1.25 eV": 45, "1.5 eV": 38, "2 eV": 30, "3 eV": 23, "5 eV": 13}, "plasmonic_quality_−ε1/ε2_at_633_nm": 0.09, "colour_CIELAB": {"L*": 81, "a*": 3, "b*": 3, "C*": 4}, "sunlight_absorbed_by_an_opaque_piece_percent": 37, "daylight_through_a_10_nm_film_percent": 17, "width_of_hyperbolic_range_eV": 0.0, "absorption_of_a_small_sphere_in_water_um2_per_um3": {"400 to 700 nm": 10, "700 to 1350 nm": 3.4}, "mean_interband_ε2_from_800_to_2500_nm": 48}, "structure": {"cell": {"a": 2.946, "c": 10.306}, "sites": [["Ta", "1a", 0, 0, 0], ["Ta", "1a", 0, 0, 0.3562], ["V", "1a", 0, 0, 0.6636], ["V", "1b", 0.5, 0.5, 0.5207], ["Rh", "1b", 0.5, 0.5, 0.1886], ["Rh", "1b", 0.5, 0.5, 0.8121]], "relaxed_in": "r²SCAN", "starting_structure": "a calculated one from the Alexandria database"}, "ground_state": {"method": "r²SCAN", "program": "dft", "energy_above_hull_meV_per_atom": 67, "magnetic_order": "none"}, "notes_on_the_results": {"notes": ["The free electrons' plasma energy is 4.24 eV (5.0 across c and 2.1 along c). The plasmon is given for light polarised across c, where the crystal conducts best. That polarisation's ε₁ first rises through zero at 2.56 eV, but with an ε₂ of 22 that is too damped to count as a plasmon. The lowest zero that is sharp, or has little loss, is the plasmon at 10.29 eV.", "For light polarised across c, the ε₂ of the transitions between bands is already over 1 at 0.3 eV, the lowest energy that is looked at, so no onset is given. A clear window, in which it stays under 1 just above the plasmon, is looked for only where the plasmon lies under 5 eV.", "At 633 nm, by axis, ε is −5.3 + 31i across c and 2.1 + 30i along c. Depending on the polarisation, it reflects 64% across c and 59% along c, a contrast of 5 points.", "The absorption of a small sphere of it in water has no strong, clear peak between 0.5 and 5 eV, but rises to 41 μm² per μm³ by 5 eV. The sphere's plasmon needs ε₁ near −3.5 and a small ε₂.", "From 0.3 eV, the lowest energy that is looked at, to 1.61 eV, ε₁ is negative for one polarisation and positive for another, and that is the widest of several such stretches. But to count as hyperbolic it has to be larger in size than ε₂ in both, and no such range is 0.05 eV wide. Within that stretch it comes nearest at 0.65 eV, where ε is −53 + 58i across c and 38 + 43i along c."]}, "run_times": {"this_property": ["r²SCAN single point with independent-particle optics (6 atoms, 726 k-points, 58 empty bands): 22 min on 4 vCPUs (AMD EPYC)."]}}